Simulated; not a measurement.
{"step": "Mo(CH3)Cl3* + H* → MoCl3* + CH4*", "face": "Mo(111)", "about": "Part of a network of reactions for the thermal atomic layer deposition of Mo on itself. The slab was cut from the crystal at rev-vdW-DF2's lattice (a = 3.149 Å), and is 9.7 Å thick, with its lowest 50% of atoms held. In rev-vdW-DF2 its surface energy is 8% above that of the lowest face that was tried, (110). In rev-vdW-DF2's tests of this slab with Cl, CO and an adatom, a finer k-mesh than the energies' moved an energy of adsorption by up to 0.03 eV (1.5%), a wider cell (where the site was the same) by 0.010 eV (0.6%), and more held layers by 0.06 eV (3.7%), where the percentages are of those energies' mean size.", "method": "Plane-wave PAW DFT in our DFT code. rev-vdW-DF2 made the structures and vibrations, from starts that learned potentials proposed, and r²SCAN+rVV10, optB88-vdW and RPBE are single points on those structures. optB88-vdW is close kin to rev-vdW-DF2, so their agreement shows little, and RPBE has no dispersion, so it binds large fragments too weakly. A star marks what is adsorbed. Each fragment is alone in its cell on a clean face, where a film that grows is crowded and rough. Energies are electronic, with no zero-point energy unless they say so. The slab is Mo84, with its lowest 42 atoms held, in a cell of 1.20 nm² by 27.5 Å, with a dipole correction. Its k-mesh is 2×2 shifted for structures and 3×3 shifted for energies, which are extrapolated from a Gaussian smearing of 0.2 eV. Each energy had a search for lower electronic states. rev-vdW-DF2's also tested for a magnet, and the other methods have spin only where it found one. Wavenumbers are with the slab held still, so by the reduced mass the stretch of a bond to one of its atoms is too low, by up to about half where that atom is much the lighter. Reactants and products are each at their lowest found, and apart, from runs that aren't among those timed here. Atoms count as bonded within 1.22 times the sum of their covalent radii plus 0.1 Å, and hollows of different stacking aren't told apart.", "search": "The learned potential PET-MAD began 108 scans and 240 guesses with the bonds half made, and refined the lowest, which it also tried at 72 other places. Another learned potential climbed from 32 copies of the lowest tops. DFT tried 2 of the lowest paths, and a lower one may exist. Moves between sites and conformers are taken to be faster than the step. One calculator jumped between all these structures, which is the likely cause of any warning on its trajectory's energy. This is a second and harder search, whose top is given in place of the first one's.", "known_errors": ["Against 15 barriers of small molecules on Ru, Rh, Ir and NiAl, derived from measurements (three are those of functionals that match molecular beams, one of them RPBE), the mean absolute error was 0.41 eV (46% of the mean size) in rev-vdW-DF2, 0.50 (55%) in r²SCAN+rVV10, 0.35 (39%) in optB88-vdW and 0.16 (18%) in RPBE. On average rev-vdW-DF2 put the 7 from the gas 0.56 eV (77%) too low, the 5 splittings on the surface 0.29 eV (31%) too low and the 3 recombinations 0.28 eV (22%) too high. In rev-vdW-DF2, 29 differences between them of over 0.2 eV (0.87 on average) were 58% off, and 86% had the right sign. So rev-vdW-DF2 missed our pass mark (0.2 eV and 25%, with differences under 50% off and 85% right in sign). RPBE met it. Trends between faces are barely tested. No measured case had a halogen, a precursor or a large ligand, or was on Mo or a silicide.", "In all 26 whole reactions that were checked against tabulated enthalpies (of metal halides, carbonyls and RuO₄), all four methods put the way from the gaseous precursor to the film too far uphill, by a mean 1.6 to 1.9 eV a molecule (47% to 57% of the mean size). Their spread doesn't show this error, and how it's shared among the steps is unknown.", "A random 162 steps were searched again on PET-MAD alone, about three times as hard and from another seed. In rev-vdW-DF2 its top was over 0.1 eV lower (about 14% of a typical barrier) in 24, and that much higher in 11. Only 10 of the lower ones were converged saddles that lead to the products, and those were at most 0.5 eV lower.", "As a test of the program alone, VASP made r²SCAN+rVV10 single points on the same structures for 1099 steps of smaller fragments without spin. Its barriers differed from our DFT code's by a mean 0.004 eV (0.6% of their mean size), and by at most 0.03."], "outcome": "On the lowest proposed path DFT couldn't converge this step's saddle, so the barrier is only an estimate, which may be too high or too low. The top is no stationary point: DFT relaxed it with its reacting coordinates held where PET-MAD's path was highest, and with springs on any other bond within the adsorbate that was about to part. ", "reaction_energy_eV": {"rev-vdW-DF2": -0.22, "r²SCAN+rVV10": -0.07, "optB88-vdW": -0.35, "RPBE": -0.88, "range": "0.81 eV, 213% of their mean size (0.28 eV without RPBE)", "signs": "agree"}, "in_rev-vdW-DF2": {"apart": {"Mo(CH3)Cl3*": "Mo to 7 Mo; C to 2 Mo; H to 1 Mo; Cl to 1 Mo; Cl to 2 Mo (×2)", "H*": "H to 2 Mo", "MoCl3*": "Mo to 7 Mo; Cl to 1 Mo (×3)", "CH4*": "no bond to the slab"}, "at_the_top": {"bonds_to_the_slab_Å": {"Mo1–Mo(s)": [2.43, 2.73, 2.73, 2.75, 2.94, 3.03, 3.04], "C2–Mo(s)": [2.32], "Cl6–Mo(s)": [2.57, 2.63], "Cl7–Mo(s)": [2.54, 2.56], "Cl8–Mo(s)": [2.44], "H9–Mo(s)": [1.86, 2.09]}, "own_bonds_Å": {"C2–H3": 1.1, "C2–H4": 1.11, "C2–H5": 1.1, "Mo1–Cl6": 2.6, "Mo1–Cl7": 2.85, "Mo1–Cl8": 2.54}, "bader_charge_e": -1.81, "bader_charges_e": {"Mo1": 0.39, "C2": -0.28, "H3": 0.0, "H4": 0.03, "H5": 0.02, "Cl6": -0.61, "Cl7": -0.61, "Cl8": -0.6, "H9": -0.15}, "work_function_eV": {"clean": 4.27, "with_it": 4.45}, "d_band_centre_of_the_bonded_atoms_when_clean_eV": -0.18, "largest_move_of_a_slab_atom_Å": 0.24, "wavenumbers_cm-1": "951i 24 77 91 102 119 133 135 141 163 173 203 211 225 229 256 274 366 741 828 1146 1358 1393 1476 2876 2978 3032", "structure_Å": "Mo1 0.00 0.00 0.88; C2 -2.04 2.89 2.22; H3 -3.10 3.17 2.35; H4 -1.96 1.83 2.53; H5 -1.41 3.52 2.86; Cl6 1.10 2.14 1.87; Cl7 1.66 -2.16 1.74; Cl8 -1.63 -1.13 2.46; H9 -2.11 3.73 0.94; Mo(s) -0.04 0.05 -1.56; Mo(s) -2.54 0.57 -0.69; Mo(s) 1.69 2.01 -0.63; Mo(s) 0.78 -2.39 -0.66; Mo(s) -1.81 -1.92 0.16; Mo(s) -0.93 2.48 0.23; Mo(s) 2.59 -0.47 0.10; Mo(s) -1.70 4.94 -0.72"}}, "notes": ["Past the top further bonds part, to give MoCl2* + CH4* + Cl*, so the path doesn't end at the equation's products, and any backward rate follows only from detailed balance."], "run_times": ["a search for a fragment's poses with the learned potential PET-MAD (92 atoms): 1,769 s on 16 vCPUs (AMD EPYC).", "a search for a step's saddles with the learned potential PET-MAD (93 atoms): 4,627 s on 16 vCPUs (AMD EPYC).", "rev-vdW-DF2 search for a saddle and its ends in our DFT code, with the learned potential PET-MAD choosing the steps, 2 runs (93 atoms): 1,574 to 8,414 s each on 16 vCPUs (Intel Xeon).", "rev-vdW-DF2 relaxation of a slab in our DFT code (84 atoms): 71 s on 16 vCPUs (Intel Xeon).", "rev-vdW-DF2 single point on a slab in our DFT code, with a search for lower electronic states, 3 runs (84 to 93 atoms): 73 to 842 s each on 16 vCPUs (AMD EPYC, Intel Xeon).", "r²SCAN+rVV10 single point on a slab in our DFT code, with a search for lower electronic states, 2 runs (84 to 93 atoms): 220 to 543 s each on 16 vCPUs (AMD EPYC, Intel Xeon).", "optB88-vdW single point on a slab in our DFT code, with a search for lower electronic states, 2 runs (84 to 93 atoms): 70 to 213 s each on 16 vCPUs (AMD EPYC, Intel Xeon).", "RPBE single point on a slab in our DFT code, with a search for lower electronic states, 2 runs (84 to 93 atoms): 80 to 105 s each on 16 vCPUs (AMD EPYC, Intel Xeon).", "searches for saddles and their ends with a learned potential, and not DFT (93 atoms): 8 s on one shared H100.", "rev-vdW-DF2 force constants of an adsorbate by finite differences in our DFT code, 2 runs (93 atoms): 807 to 1,392 s each on 16 vCPUs (Intel Xeon)."]}